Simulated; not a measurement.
{"formula": "Sr2ZnAl", "space_group": "Amm2", "property": "optical response and colour of a metal", "method": {"name": "r²SCAN", "program": "dft", "known_error": "In our tests on 21 metals, its reflectance near 633 nm missed the measured one by 4 percentage points in the median, but by 19 to 28 in copper, TiN and AuAl₂, and in an earlier test by 38 in VN."}, "notes": ["The spectrum is that of independent particles, without local fields or spin–orbit coupling. The free electrons' damping isn't calculated, but taken as 0.1 eV. The transitions between bands are smeared by 0.1 eV, and their lifetimes, which would smooth peaks and dips, are left out.", "A reflectance is a flat surface's at normal incidence, and the colour is that of its mirror reflection in daylight. They and ε are means over polarisations. The film is free-standing and has that mean ε, and the sunlight is AM1.5G. The sphere is far smaller than the wavelength, and a value for a range is a mean over photon energy. The dip is the lowest clear local minimum from 390 to 750 nm, and its place is only rough.", "The lowest plasmon is taken as the first energy at which ε₁ rises through zero with an ε₂ under 2, or under 5 if that zero is sharp. The strongest peak of energy loss can lie far higher. Over 8 eV ε₁ often grazes zero, so the plasmon can be many eV wide, and another zero could have counted. Its energy hasn't been tested against measurement."], "caution": "The crystal's structure or ground state is in some doubt; see the notes after the results.", "values": {"unscreened_plasma_energy_of_free_electrons_eV": 3.31, "least_unscreened_plasma_energy_over_polarisations_eV": 2.17, "polarisation_of_plasmon_and_onset": "along a", "lowest_plasmon_eV": 9.89, "interband_onset_eV": null, "reflectance_percent": {"450 nm": 51, "550 nm": 40, "633 nm": 51, "650 nm": 52}, "permittivity_at_633_nm": {"ε1": -4.9, "ε2": 10}, "dip_in_reflectance": {"wavelength_nm": 530, "reflectance_percent": 39}, "interband_ε2": {"0.5 eV": 41, "0.75 eV": 20, "1 eV": 16, "1.25 eV": 17, "1.5 eV": 17, "2 eV": 9.3, "3 eV": 5.7, "5 eV": 3.2}, "plasmonic_quality_−ε1/ε2_at_633_nm": 0.49, "colour_CIELAB": {"L*": 72, "a*": 10, "b*": -7, "C*": 12}, "sunlight_absorbed_by_an_opaque_piece_percent": 46, "daylight_through_a_10_nm_film_percent": 44, "width_of_hyperbolic_range_eV": 0.33, "absorption_of_a_small_sphere_in_water_um2_per_um3": {"400 to 700 nm": 27, "700 to 1350 nm": 9.0}, "mean_interband_ε2_from_800_to_2500_nm": 19}, "structure": {"cell": {"a": 4.627, "b": 5.056, "c": 11.086}, "sites": [["Sr", "2a", 0, 0, 0], ["Sr", "2b", 0.5, 0, 0.2901], ["Zn", "2a", 0, 0, 0.692], ["Al", "2b", 0.5, 0, 0.5977]], "relaxed_in": "r²SCAN", "starting_structure": "a calculated one from the Alexandria database"}, "ground_state": {"method": "r²SCAN", "program": "dft", "energy_above_hull_meV_per_atom": 32, "magnetic_order": "none"}, "notes_on_the_results": {"notes": ["The free electrons' plasma energy is 3.31 eV (4.2 along a, 3.3 along b and 2.2 along c). The plasmon is given for light polarised along a, where the crystal conducts best. That polarisation's ε₁ first rises through zero at 2.28 eV, but with an ε₂ of 8.5 that is too damped to count as a plasmon. The lowest zero that is sharp, or has little loss, is the plasmon at 9.89 eV.", "Up to 8 eV, the mean ε₂ of the transitions between bands has local peaks of 11 at 2.6 eV and 6.6 at 3.6 eV. For light polarised along a, the ε₂ of the transitions between bands is already over 1 at 0.3 eV, the lowest energy that is looked at, so no onset is given. A clear window, in which it stays under 1 just above the plasmon, is looked for only where the plasmon lies under 5 eV.", "At 633 nm, by axis, ε is −4.8 + 8.7i along a, −0.01 + 5.6i along b and −10 + 16i along c. Depending on the polarisation, it reflects 55% along a, 33% along b and 65% along c, a contrast of 32 points.", "Between 0.5 and 5 eV, a small sphere of it in water absorbs with its most prominent peak at 3.24 eV, where its cross-section for each volume is 61 μm² per μm³ and ε is −3.2 + 3.5i for the polarisation that absorbs most. By 5 eV that cross-section has risen further, to 118. The sphere's plasmon needs ε₁ near −3.5 and a small ε₂.", "From 0.70 eV to 1.03 eV the crystal is hyperbolic: ε₁ is negative for one polarisation and positive for another, and in both larger in size than ε₂. The loss matters least at 0.81 eV, where ε is −38 + 20i along a, −9.5 + 31i along b and 17 + 14i along c. Its lower end is set by the positive ε₁, and just beyond it ε is 12 + 12i along c. Its upper end is set by the positive ε₁, and just beyond it ε is 19 + 20i along c.", "The remaining notes are on the crystal's structure and ground state.", "Another structure of this formula, one from Alexandria in space group R3m, lies 20 meV per atom below the crystal."]}, "run_times": {"this_property": ["r²SCAN single point with independent-particle optics (4 atoms, 504 k-points, 252-point k-mesh for the optics, 65 bands, k·p interpolation between the k-points): 39 s on 4 vCPUs (AMD EPYC)."]}}